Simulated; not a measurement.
{"reaction": "MoCl4(OH) → MoCl4 + OH", "what": "Loss of OH from tetrachloro(hydroxo)molybdenum as a radical, in the gas", "ligands": {"OH": "hydroxo"}, "about": "Each species is calculated as one uncharged molecule in vacuum, in its lowest form found, whatever its form in a real solid, liquid or vapour. Molecules are chosen to fill series, and some have never been made.", "series": ["Loss of OH from MCl4(OH) as a radical, in the gas", "Loss of X from MoCl4X as a radical, in the gas", "Loss of OH from Mo(OH)Z4 as a radical, in the gas", "Loss of OH from Mo(OH)ₙCl₅₋ₙ as a radical, in the gas"], "method": {"program": "The DFT code, in Gaussian basis sets, with all electrons and scalar relativity (X2C).", "structures": "Shapes, conformers and spins were searched with the learned potential OrbMol-v2. The lowest few of each spin were then relaxed in PBE0-D3(BJ), which also gave the harmonic vibrations. That used x2c-TZVPPall on C and H, and the energies' basis on other atoms.", "energies": "Single points on those structures, each with a search for lower electronic states, in x2c-TZVPPall (quadruple zeta from K on) with added diffuse functions, and with no counterpoise correction. Open shells are unrestricted, and so is a singlet where that lowers it. Each species has the spin that is lowest in ωB97M-V, which is the main method. ωB97M(2) is a double hybrid. Its second-order term can fail badly for a partly filled d shell, above all in the first row.", "CCSD(T)": "On restricted Hartree–Fock orbitals, in x2c-TZVPPall, plus MP2's change on going to x2c-QZVPPall with added diffuse functions. Hf to Hg instead have cc-pwCVTZ-PP and cc-pwCVQZ-PP, with core potentials. The valence is correlated, with any shells just under it, and the rest is frozen. It isn't extrapolated to a complete basis.", "thermal_terms": "An ideal gas at 1 bar, of rigid rotors with PBE0-D3(BJ)'s unscaled harmonic vibrations. The entropy of modes under about 100 cm⁻¹ is damped by Grimme's formula. Only one conformer counts, so entropies and free energies of floppy molecules are rough. All the methods share these terms, and the spin–orbit shift.", "charges_and_bond_orders": "Intrinsic charges and spin populations come from the DFT code's own form of intrinsic atomic orbitals, and bond orders are Wiberg–Mayer indices in similar orbitals.", "spin_orbit_coupling": "Its shift is that of self-consistent two-component PBE0, in a triple-zeta basis with spin–orbit core potentials on heavy atoms. A light degenerate radical has its first-order lowering instead, and a free F, Cl or Br atom has its hydride's shift plus that lowering (an atom's from the DFT code's built-in PBE atom)."}, "check_against_measurements": "This reaction counts as unchecked, as the check had too few cases like it. On 30 measured transition metals' bond enthalpies (nearly all to F, Cl or methyl, and none of them to Zr or Hf), ωB97M-V is off by a mean of 18 kJ/mol (4.8%), and passes the marks that were set beforehand.", "check_of_the_search": "Of 139 random reactions that were searched again, with 2.5 times the effort and other random starts, 0 of 263 species and 2 of 32 saddles came out over 4 kJ/mol lower. The largest fall in a barrier was 41 kJ/mol (13%). The reaction enthalpies moved by a mean of 0.1 kJ/mol (0.04%). That leaves out 1 whose repeat hadn't ended.", "products_less_reactants": {"enthalpy_at_298_K_kJ_per_mol": {"ωB97M-V": 232.9, "PBE0-D3(BJ)": 237.2, "r²SCAN-D4": 259.9, "ωB97M(2)": 255.3, "CCSD(T)": 246.0}, "agreement": "The 5 values agree on its sign. They span 27 kJ/mol, or 12% of ωB97M-V's.", "its_parts_kJ_per_mol": {"ωB97M-V electronic energy": 242.2, "spin–orbit shift": 0.1, "PBE0-D3(BJ) zero-point energy": -15.3, "heating to 298 K": 5.8}, "PBE0-D3(BJ)_entropy_at_298_K_J_per_mol_K": 142, "ωB97M-V_Gibbs_energy_at_1_bar_kJ_per_mol": {"298 K": 191, "500 K": 162, "700 K": 135}, "D3(BJ)_dispersion's_part_of_PBE0's_value_kJ_per_mol": 7.3}, "the_broken_bond_in_PBE0-D3(BJ)": {"ligand": "OH", "distances_Å": {"Mo–O": 1.846}, "bond_order": 1.06, "relaxed_force_constant_N_per_m": 344, "ligand's_intrinsic_charge_e": -0.24, "ligand's_Bader_charge_e": -0.42, "electronic_energy_to_part_the_unrelaxed_fragments_kJ_per_mol": 363, "their_relaxation_afterwards_kJ_per_mol": {"the rest": -116, "the ligand": 0}}, "ceilings_on_the_rate": {"method": "A rough ceiling, as no path was searched: the equilibrium constant, times the rate at which the two products would rejoin if every collision of hard spheres 5 Å across did so, and at most kT/h. A barrier to rejoining, a change of spin or the need to line up makes the real rate lower, perhaps by powers of ten. It's the forward rate alone, in the high-pressure limit, so a small molecule at a reactor's pressure can be far slower, and a surface far faster. The rates aren't checked against measurements, and an error of 10 kJ/mol changes one 8-fold at 300 °C. The methods share their entropies, whose error can be tenfold too, and isn't in the spread.", "200 °C": {"log10_of_the_rate_per_s": {"ωB97M-V": -8.4, "PBE0-D3(BJ)": -8.8, "r²SCAN-D4": -11.3, "ωB97M(2)": -10.8, "CCSD(T)": -9.8}, "spread_across_methods_in_powers_of_ten": 3.0, "in_ωB97M-V": {"set_by": "the products' parting", "ΔH_kJ_per_mol": 233, "log10_of_the_prefactor_of_exp(−ΔH/RT)_per_s": 17.3}}, "300 °C": {"log10_of_the_rate_per_s": {"ωB97M-V": -3.9, "PBE0-D3(BJ)": -4.3, "r²SCAN-D4": -6.4, "ωB97M(2)": -6.0, "CCSD(T)": -5.1}, "spread_across_methods_in_powers_of_ten": 2.5, "in_ωB97M-V": {"set_by": "the products' parting", "ΔH_kJ_per_mol": 232, "log10_of_the_prefactor_of_exp(−ΔH/RT)_per_s": 17.2}}, "400 °C": {"log10_of_the_rate_per_s": {"ωB97M-V": -0.9, "PBE0-D3(BJ)": -1.2, "r²SCAN-D4": -3.0, "ωB97M(2)": -2.6, "CCSD(T)": -1.9}, "spread_across_methods_in_powers_of_ten": 2.1, "in_ωB97M-V": {"set_by": "the products' parting", "ΔH_kJ_per_mol": 231, "log10_of_the_prefactor_of_exp(−ΔH/RT)_per_s": 17.1}}}, "species": [{"species": "MoCl4(OH)", "name": "tetrachloro(hydroxo)molybdenum", "formula": "HCl4MoO", "spin": "doublet", "⟨S²⟩_in_ωB97M-V": 0.756, "starts_relaxed": {"by the learned potential": 24, "by DFT, until clearly higher": 5}, "in_PBE0-D3(BJ)": {"bonds_to_the_centre": [{"ligand": "Cl", "count": 1, "distances_Å": {"Mo–Cl": 2.211}, "bond_order": 1.05, "relaxed_force_constant_N_per_m": 246, "ligand's_intrinsic_charge_e": -0.2}, {"ligand": "Cl", "count": 1, "distances_Å": {"Mo–Cl": 2.321}, "bond_order": 0.79, "relaxed_force_constant_N_per_m": 183, "ligand's_intrinsic_charge_e": -0.37}, {"ligand": "Cl", "count": 1, "distances_Å": {"Mo–Cl": 2.242}, "bond_order": 0.98, "relaxed_force_constant_N_per_m": 237, "ligand's_intrinsic_charge_e": -0.26}, {"ligand": "Cl", "count": 1, "distances_Å": {"Mo–Cl": 2.278}, "bond_order": 0.92, "relaxed_force_constant_N_per_m": 223, "ligand's_intrinsic_charge_e": -0.29}, {"ligand": "OH", "count": 1, "distances_Å": {"Mo–O": 1.846}, "bond_order": 1.06, "relaxed_force_constant_N_per_m": 344, "ligand's_intrinsic_charge_e": -0.24}], "angles_degrees": {"Cl–Mo–Cl": [88, 90, 94, 96, 117, 170], "Cl–Mo–O": [85, 87, 120, 123]}, "centre's_charge_e": {"intrinsic": 1.36, "Bader": 2.23}, "centre's_intrinsic_spin_population": 0.9, "dipole_moment_D": 1.31, "highest_filled_level_eV": -7.65, "orbital_gap_eV": 2.53, "zero_point_energy_kJ_per_mol": 50.9, "entropy_at_298_K_J_per_mol_K": 414, "strongest_harmonic_infrared_bands_[cm⁻¹,km/mol]": [[392, 186], [451, 101], [536, 92], [710, 217], [830, 158]], "atoms_Å": "Mo 0.000 0.000 0.000; Cl 0.786 -1.823 -0.974; Cl -1.618 -1.138 1.213; Cl 0.943 0.607 1.941; Cl 1.357 1.449 -1.117; O -1.416 0.964 -0.690; H -2.277 0.660 -0.374"}}, {"species": "MoCl4", "name": "molybdenum tetrachloride", "formula": "Cl4Mo", "spin": "triplet", "⟨S²⟩_in_ωB97M-V": 2.01, "spins_tried": ["singlet", "triplet"], "electronic_energies_of_other_low_spins_over_this_one_kJ_per_mol": {"broken-symmetry singlet (a mixture of spins, with ⟨S²⟩ = 1.00 in ωB97M-V)": {"ωB97M-V": 30.9, "PBE0-D3(BJ)": 34.4, "r²SCAN-D4": 39.8, "ωB97M(2)": 31.2}}, "starts_relaxed": {"by the learned potential": 22, "by DFT, until clearly higher": 10}, "in_PBE0-D3(BJ)": {"bonds_to_the_centre": [{"ligand": "Cl", "count": 4, "distances_Å": {"Mo–Cl": 2.228}, "bond_order": 1.01, "relaxed_force_constant_N_per_m": 279, "ligand's_intrinsic_charge_e": -0.28}], "angles_degrees": {"Cl–Mo–Cl": [109, 110]}, "centre's_charge_e": {"intrinsic": 1.14, "Bader": 1.87}, "centre's_intrinsic_spin_population": 1.71, "dipole_moment_D": 0.0, "highest_filled_level_eV": -7.31, "orbital_gap_eV": 3.83, "zero_point_energy_kJ_per_mol": 13.1, "entropy_at_298_K_J_per_mol_K": 372, "strongest_harmonic_infrared_bands_[cm⁻¹,km/mol]": [[439, 296]], "atoms_Å": "Mo 0.000 0.000 0.000; Cl -0.144 1.817 -1.281; Cl -1.178 0.308 1.866; Cl 2.133 -0.372 0.525; Cl -0.811 -1.754 -1.109"}}, {"species": "OH", "name": "hydroxyl radical", "formula": "HO", "smiles": "[OH]", "spin": "doublet", "⟨S²⟩_in_ωB97M-V": 0.753}], "run_times": ["search over shapes, conformers and spins, with the learned potential OrbMol-v2, 3 runs (2 to 7 atoms): 14 to 23 s each on 4 vCPUs (AMD EPYC, Intel Xeon).", "PBE0-D3(BJ) relaxations and vibrations, in the DFT code, 3 runs (2 to 7 atoms): 5 to 2,318 s each on 4 vCPUs (AMD EPYC).", "single points in four functionals, with PBE0's charges and bond orders, in the DFT code, 4 runs (2 to 7 atoms): 8 to 194 s each on 4 vCPUs (AMD EPYC).", "PBE0 single points without and with spin–orbit coupling, in the DFT code, 3 runs (2 to 7 atoms): 4 to 93 s each on 4 vCPUs (AMD EPYC).", "CCSD(T) in a triple-zeta basis, and MP2 in a quadruple-zeta one, in the DFT code (7 atoms): 553 s on 16 vCPUs (AMD EPYC).", "CCSD(T) in a triple-zeta basis, and MP2 in a quadruple-zeta one, in the DFT code (5 atoms): 303 s on 8 vCPUs (AMD EPYC).", "CCSD(T) in a triple-zeta basis, and MP2 in a quadruple-zeta one, in the DFT code (2 atoms): 3 s on 4 vCPUs (AMD EPYC).", "PBE0-D3(BJ) single points of the two unrelaxed fragments, in the DFT code (5 atoms): 14 s on 4 vCPUs (AMD EPYC)."]}